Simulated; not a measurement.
{"material": "amorphous SiO₂/largely crystalline HfO₂ with an oxide layer of Ta, at 10.9×10¹⁴ cations/cm²", "family": "thinner and thicker dipole layers between amorphous silica and largely crystalline hafnia", "design": {"dopant": "Ta", "codopant": null, "share": 50, "cations": 12}, "added_cations_1e14_per_cm2": {"Ta": 10.88}, "method": "Learned potentials made this structure. NEP89 quenched the two films, and PET-MAD relaxed them, and then, with every mass set to 25 u, melted the middle of the stack at 5000 K, held it at 3200 K for 4.5 ps, cooled it to 1400 K in 9 ps and then to 100 K, and relaxed it. r²SCAN at 500 eV (PAW, Γ point, dipole correction) then relaxed it for up to 12 steps, towards 0.12 eV/Å. Atoms tagged 0 stayed where the potentials put them, and those tagged 2 moved as one body. The undoped stacks' and crystalline oxides' values were calculated beforehand in the DFT code, with the same PAW files. A threshold shift is the vacuum step of a blank, which is the same stack with a layer of HfO₂, less this stack's. The blank's layer has as many cations as this one. What HSE06 adds to the blank is taken from a blank with eight. No cell was tested for whether bonds still join the silica to the hafnia.", "check_against_measurements": "At this dose the method failed its check. With La, Al and Y, mean shifts from the blank were 0.37 V off, where predicting no shift gives 0.29, though the three came out in the measured order. From the stack with no layer, which wasn't the check's zero, they were 0.20 V off. The measured values were interpolated or scaled from other doses, and the other elements and quantities are unchecked at this one. Measured with Ta alone, in other stacks: about +0.1 V from a cap of unknown dose (Sato et al., VLSI Symposium 2008).", "limits": "There is no silicon channel, gate metal or fixed charge, and the layer was put at the interface by hand. The potentials have no explicit long-range electrostatics. PET-MAD's energies favour large dipoles more than r²SCAN's do, so it probably exaggerates differences between layers. The slab's free faces can set its gap. The melt's height is fixed by an assumed volume for each oxide, which the added thickness mostly repeats.", "note": "This is one small glass. Its step scatters from glass to glass by 0.6 to 1.2 V, depending on the layer, so only the mean of many is a prediction. A state's shares are as the DFT code divides it among the atoms, and another division would give other shares.", "zero_of_the_shifts": "The blank only adds HfO₂ to HfO₂, which should shift nothing, yet its vacuum step lies 0.41 ± 0.05 V from that of the stack with no layer, for an unknown cause. So the zero of these shifts is unsure by about that much, and those from the blank were mostly more negative than the measured ones. This layer's mean shift is negative from the blank and positive from the stack with no layer, so the calculation doesn't show which way it moves a threshold.", "threshold_shift_of_all_cells_V": {"mean": -0.365, "standard_error": 0.061, "cells": 128, "mean_from_the_stack_with_no_layer": 0.045}, "r2SCAN": {"vacuum_step_hafnia_less_silica_eV": -1.553, "slab_gap_eV": 3.916, "highest_filled_state_shares": {"O": 0.94, "Si": 0.0, "Hf": 0.05, "Ta": 0.01}, "lowest_empty_state_shares": {"O": 0.36, "Si": 0.0, "Hf": 0.05, "Ta": 0.59}, "threshold_shift_V": -0.378, "largest_force_left_eV_per_angstrom": 0.217, "dopants": {"Ta": {"effective_coordination_number": 4.8, "oxygen_bond_angstrom": 1.922, "share_of_its_oxygens_on_Si": 0.2, "share_of_its_oxygens_on_Hf": 0.57}}, "Si_O_Si_bridges": 43, "oxygens_on_one_Si": 10, "O_O_bonds": 0}, "structure_from_the_learned_potentials": {"cell_angstrom": [10.5, 10.5, 31.0], "elements": "O O O Si O Si O Si O O O Si Si O Si O Si O O Si O O O Si Si O O O Si Si O Si O Si O Si O Si O Si O O Si O Si O O O O Si O O O O O O O O O O Si O Si O Si O O O O O Si O O O O O Hf O Hf Hf Hf Hf O O O O Hf O O Hf O O Hf O O Hf O O Hf O O O Hf O O O O Hf O Hf Hf O O O Hf O Hf O Hf O Hf O O Hf O O O O O O O O O O Hf Hf O Hf O Hf O O Hf O O O O Ta O O Ta O Ta O Ta O O Ta O O O O Ta O O O O O O O Ta O O Ta O O O Ta O O O Ta O Ta O Ta", "tags": "000101100101110000010110110111000110101010011011010010101100001101010001111121112211212122222212221121112121221222111212111222212112112122122112111111111111111111111111111111111111111111", "positions_angstrom": [[5.747, 2.725, 7.475], [1.735, 3.892, 5.506], [0.318, 4.396, 7.653], [6.371, 2.94, 8.963], [6.294, 5.914, 7.335], [4.33, 2.935, 11.336], [1.839, 4.275, 9.809], [0.259, 4.372, 6.025], [9.318, 0.576, 5.244], [8.569, 5.281, 12.107], [5.131, 6.697, 5.239], [0.313, 8.48, 11.649], [0.619, 5.018, 9.08], [0.594, 3.885, 12.087], [8.843, 1.992, 5.905], [10.344, 5.91, 5.622], [7.461, 5.685, 8.437], [9.013, 8.357, 5.884], [1.593, 8.544, 7.608], [5.535, 8.387, 11.688], [6.5, 4.325, 5.284], [5.377, 8.799, 10.081], [0.514, 8.545, 16.366], [5.953, 2.95, 5.886], [1.506, 8.07, 9.123], [4.321, 7.499, 12.317], [3.918, 0.04, 8.471], [9.81, 4.729, 9.972], [9.551, 4.146, 11.448], [4.214, 8.917, 8.905], [9.634, 3.344, 5.415], [9.035, 6.769, 6.086], [1.346, 0.962, 8.277], [2.067, 3.667, 11.287], [5.36, 2.156, 12.29], [6.416, 5.857, 5.706], [0.584, 8.93, 10.112], [2.049, 9.017, 6.126], [7.152, 1.665, 9.601], [10.226, 0.905, 8.308], [7.478, 6.427, 9.874], [4.352, 7.884, 7.578], [3.193, 3.701, 6.234], [0.966, 6.568, 9.065], [8.118, 6.7, 11.355], [0.735, 9.336, 5.268], [2.988, 8.252, 9.722], [3.476, 4.273, 11.936], [9.304, 1.963, 7.474], [8.382, 1.414, 10.629], [8.743, 6.346, 7.659], [9.842, 10.011, 7.581], [8.747, 2.753, 11.494], [4.4, 3.028, 5.321], [6.911, 7.567, 12.013], [3.531, 5.275, 6.715], [5.166, 3.337, 9.981], [2.841, 2.226, 11.006], [7.236, 1.981, 5.57], [2.794, 10.474, 6.233], [9.833, 9.723, 5.981], [7.792, 6.409, 5.131], [1.884, 9.345, 16.129], [8.052, 0.22, 11.668], [3.943, 6.858, 6.341], [9.736, 1.034, 9.828], [7.516, 4.09, 8.754], [9.47, 7.567, 11.502], [2.828, 7.73, 5.528], [3.059, 2.506, 7.356], [2.815, 0.906, 7.586], [5.59, 9.726, 12.644], [4.805, 0.24, 15.426], [9.77, 6.115, 20.795], [1.624, 2.932, 18.468], [4.347, 6.73, 15.167], [0.343, 5.611, 25.439], [9.807, 0.966, 14.505], [0.326, 4.765, 21.918], [0.356, 10.126, 21.63], [2.094, 8.275, 24.334], [7.342, 5.611, 25.439], [2.226, 0.641, 21.784], [3.842, 8.832, 20.251], [7.344, 6.864, 23.855], [7.635, 8.107, 20.074], [9.092, 8.274, 24.337], [5.542, 8.496, 22.177], [7.341, 4.14, 24.051], [5.589, 3.024, 24.341], [0.342, 9.39, 24.051], [9.091, 4.463, 25.866], [7.344, 0.359, 25.445], [7.34, 1.613, 23.863], [9.09, 9.133, 22.212], [0.342, 0.358, 25.445], [5.597, 9.712, 25.866], [2.092, 4.461, 25.868], [2.013, 2.164, 20.39], [5.942, 1.596, 17.813], [7.345, 9.392, 24.048], [5.491, 3.741, 22.278], [3.677, 4.714, 21.848], [7.504, 2.979, 20.537], [5.587, 1.656, 25.817], [6.508, 4.897, 17.001], [2.09, 6.904, 25.806], [9.268, 2.134, 19.77], [5.592, 6.906, 25.808], [3.841, 5.611, 25.437], [9.13, 7.831, 16.161], [3.839, 4.138, 24.048], [9.09, 9.71, 25.869], [9.094, 1.654, 25.817], [8.6, 4.645, 16.998], [8.921, 8.924, 18.031], [5.647, 7.598, 20.319], [2.09, 1.651, 25.819], [0.705, 4.635, 15.072], [5.59, 4.466, 25.863], [4.011, 10.086, 21.863], [1.971, 5.926, 21.911], [6.716, 5.801, 20.751], [2.09, 3.021, 24.344], [0.342, 6.863, 23.853], [3.842, 6.864, 23.853], [2.095, 9.709, 25.864], [0.41, 8.515, 20.141], [9.095, 6.904, 25.811], [9.276, 1.207, 21.851], [2.986, 9.514, 17.359], [0.342, 1.611, 23.862], [2.122, 3.363, 22.247], [0.434, 0.828, 19.959], [9.09, 3.023, 24.342], [2.339, 7.461, 20.597], [3.839, 1.612, 23.861], [5.595, 8.275, 24.334], [1.491, 5.054, 16.743], [3.844, 0.358, 25.444], [3.847, 9.391, 24.05], [8.986, 4.15, 22.442], [7.643, 0.118, 22.036], [0.342, 4.138, 24.051], [2.031, 8.677, 22.225], [1.655, 0.404, 15.729], [4.178, 4.534, 17.306], [8.864, 10.284, 13.379], [8.897, 1.334, 17.796], [2.596, 8.679, 14.818], [2.485, 4.54, 18.278], [3.418, 0.982, 13.463], [9.32, 7.475, 19.62], [7.914, 0.385, 19.95], [7.618, 10.26, 18.174], [1.579, 7.788, 12.373], [8.702, 8.718, 14.34], [5.413, 3.09, 16.707], [4.842, 2.778, 14.976], [5.68, 0.578, 21.798], [7.048, 7.428, 16.271], [3.617, 0.928, 19.556], [4.293, 0.306, 17.978], [1.864, 3.042, 14.703], [3.367, 3.837, 20.07], [9.552, 5.925, 15.518], [4.145, 6.369, 20.856], [0.26, 3.328, 20.6], [9.051, 3.783, 18.596], [7.743, 10.387, 16.266], [2.986, 7.268, 13.673], [9.137, 6.474, 17.992], [9.748, 3.282, 15.867], [5.402, 0.768, 13.703], [1.904, 6.101, 19.152], [3.65, 1.936, 17.022], [1.942, 5.791, 14.019], [5.495, 6.528, 16.662], [7.325, 1.047, 14.135], [5.053, 7.124, 18.331], [10.456, 9.817, 12.487], [7.22, 4.328, 21.696], [5.803, 9.653, 18.443], [8.584, 1.598, 15.836], [7.299, 2.974, 16.031], [2.95, 1.631, 15.12]]}, "structure_after_r2SCAN": {"cell_angstrom": [10.5, 10.5, 31.0], "elements": "O O O Si O Si O Si O O O Si Si O Si O Si O O Si O O O Si Si O O O Si Si O Si O Si O Si O Si O Si O O Si O Si O O O O Si O O O O O O O O O O Si O Si O Si O O O O O Si O O O O O Hf O Hf Hf Hf Hf O O O O Hf O O Hf O O Hf O O Hf O O Hf O O O Hf O O O O Hf O Hf Hf O O O Hf O Hf O Hf O Hf O O Hf O O O O O O O O O O Hf Hf O Hf O Hf O O Hf O O O O Ta O O Ta O Ta O Ta O O Ta O O O O Ta O O O O O O O Ta O O Ta O O O Ta O O O Ta O Ta O Ta", "tags": "000101100101110000010110110111000110101010011011010010101100001101010001111121112211212122222212221121112121221222111212111222212112112122122112111111111111111111111111111111111111111111", "positions_angstrom": [[5.747, 2.725, 7.475], [1.735, 3.892, 5.506], [0.318, 4.396, 7.653], [6.34, 2.98, 8.953], [6.294, 5.914, 7.335], [4.242, 3.017, 11.24], [1.809, 4.496, 9.802], [0.259, 4.372, 6.025], [9.318, 0.576, 5.244], [8.547, 5.31, 12.076], [5.131, 6.697, 5.239], [0.116, 8.587, 11.606], [0.54, 5.114, 9.048], [0.499, 3.84, 11.969], [8.843, 1.992, 5.905], [10.344, 5.91, 5.622], [7.461, 5.685, 8.437], [9.013, 8.357, 5.884], [1.593, 8.544, 7.608], [5.345, 8.256, 11.642], [6.5, 4.325, 5.284], [5.305, 8.712, 10.052], [0.174, 8.475, 16.064], [5.953, 2.95, 5.886], [1.405, 8.145, 9.134], [4.084, 7.399, 12.197], [3.918, 0.04, 8.471], [9.728, 4.747, 9.904], [9.466, 4.152, 11.364], [4.154, 8.904, 8.892], [9.634, 3.344, 5.415], [9.035, 6.769, 6.086], [1.346, 0.962, 8.277], [1.989, 3.731, 11.203], [5.23, 2.198, 12.19], [6.416, 5.857, 5.706], [0.472, 9.046, 10.086], [2.049, 9.017, 6.126], [7.074, 1.672, 9.555], [10.226, 0.905, 8.308], [7.413, 6.434, 9.856], [4.352, 7.884, 7.578], [3.193, 3.701, 6.234], [0.764, 6.684, 9.057], [7.992, 6.709, 11.35], [0.735, 9.336, 5.268], [2.896, 8.294, 9.715], [3.372, 4.296, 11.929], [9.304, 1.963, 7.474], [8.304, 1.427, 10.574], [8.743, 6.346, 7.659], [9.842, 10.011, 7.581], [8.631, 2.781, 11.436], [4.4, 3.028, 5.321], [6.698, 7.423, 12.021], [3.531, 5.275, 6.715], [5.14, 3.46, 9.94], [2.778, 2.335, 10.79], [7.236, 1.981, 5.57], [2.794, 10.474, 6.233], [9.833, 9.723, 5.981], [7.792, 6.409, 5.131], [1.542, 9.301, 15.888], [7.908, 0.244, 11.588], [3.943, 6.858, 6.341], [9.688, 1.058, 9.815], [7.516, 4.09, 8.754], [9.259, 7.696, 11.447], [2.828, 7.73, 5.528], [3.059, 2.506, 7.356], [2.815, 0.906, 7.586], [5.368, 9.623, 12.551], [4.404, 0.323, 15.148], [9.024, 6.351, 20.546], [1.017, 3.137, 18.299], [4.04, 6.53, 14.935], [-0.404, 5.999, 25.186], [9.387, 0.802, 14.713], [-0.398, 5.049, 21.674], [-0.396, 10.374, 21.434], [1.347, 8.663, 24.082], [6.595, 6.0, 25.186], [1.428, 0.976, 21.684], [3.118, 9.196, 19.919], [6.597, 7.252, 23.603], [7.018, 8.439, 19.482], [8.345, 8.663, 24.085], [4.897, 8.927, 21.841], [6.594, 4.528, 23.799], [4.842, 3.412, 24.088], [-0.405, 9.778, 23.799], [8.344, 4.852, 25.614], [6.597, 0.747, 25.192], [6.593, 2.001, 23.611], [8.328, 9.379, 21.962], [-0.404, 0.746, 25.193], [4.85, 10.1, 25.614], [1.345, 4.85, 25.616], [1.262, 2.472, 20.258], [5.198, 1.725, 17.855], [6.598, 9.781, 23.795], [4.779, 4.16, 22.019], [2.957, 5.106, 21.621], [6.791, 3.37, 20.241], [4.84, 2.044, 25.565], [5.949, 4.919, 16.944], [1.344, 7.292, 25.554], [8.524, 2.316, 19.581], [4.845, 7.295, 25.556], [3.094, 5.999, 25.184], [8.79, 7.806, 15.95], [3.092, 4.526, 23.796], [8.343, 10.098, 25.617], [8.347, 2.042, 25.565], [8.02, 4.688, 16.682], [8.59, 9.054, 17.677], [4.962, 7.985, 19.985], [1.343, 2.04, 25.567], [0.216, 4.61, 14.814], [4.843, 4.854, 25.61], [3.253, 10.486, 21.562], [1.228, 6.264, 21.618], [6.075, 6.243, 20.524], [1.343, 3.409, 24.091], [-0.405, 7.251, 23.601], [3.096, 7.252, 23.601], [1.348, 10.097, 25.612], [-0.265, 8.731, 19.893], [8.348, 7.293, 25.558], [8.509, 1.461, 21.658], [2.452, 9.621, 17.226], [-0.405, 1.999, 23.609], [1.381, 3.737, 22.024], [-0.279, 1.068, 19.791], [8.343, 3.412, 24.09], [1.644, 7.77, 20.306], [3.092, 2.001, 23.609], [4.848, 8.663, 24.082], [0.944, 5.133, 16.476], [3.098, 0.747, 25.192], [3.1, 9.779, 23.798], [8.255, 4.453, 22.192], [6.84, 0.408, 21.833], [-0.405, 4.526, 23.799], [1.329, 8.993, 21.949], [1.341, 0.28, 15.285], [3.583, 4.577, 17.226], [8.602, 10.296, 13.345], [8.322, 1.301, 17.687], [2.4, 8.522, 14.742], [1.861, 4.751, 18.088], [3.138, 1.074, 13.149], [8.739, 7.65, 19.274], [7.157, 0.61, 19.778], [7.081, 10.174, 18.096], [1.356, 7.802, 12.265], [8.243, 8.716, 14.199], [4.795, 3.138, 16.635], [4.246, 2.91, 14.887], [4.916, 0.992, 21.633], [6.645, 7.42, 16.16], [2.918, 1.205, 19.596], [3.628, 0.428, 18.068], [1.337, 2.972, 14.561], [2.665, 4.143, 19.913], [9.08, 5.922, 15.253], [3.474, 6.756, 20.631], [-0.5, 3.574, 20.4], [8.475, 3.832, 18.266], [6.891, 10.518, 16.262], [2.707, 7.144, 13.532], [8.685, 6.53, 17.742], [9.128, 3.309, 15.579], [5.083, 0.718, 13.488], [1.232, 6.365, 18.88], [3.036, 1.848, 16.832], [1.56, 5.724, 13.822], [5.06, 6.562, 16.506], [7.014, 1.038, 14.001], [4.413, 7.263, 18.066], [10.268, 9.864, 12.54], [6.512, 4.705, 21.417], [5.164, 9.758, 18.438], [8.001, 1.599, 15.78], [6.686, 2.976, 15.959], [2.567, 1.629, 14.836]]}, "run_times": ["melt and quench of 2 cells with the learned potential PET-MAD, 64 runs (186 atoms): 2,757 to 5,511 s each on 4 vCPUs (AMD EPYC, Intel Xeon).", "r²SCAN relaxation, 128 runs (186 atoms): 140 to 1,916 s each on 16 vCPUs (AMD EPYC, Intel Xeon).", "HSE06 single point, 4 runs (186 atoms): 699 to 1,373 s each on 16 vCPUs (AMD EPYC, Intel Xeon)."]}